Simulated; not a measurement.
{"formula": "C12H10Br3N3O2", "space_group": "P-1", "property": "orbital make-up of the electronic states", "method": {"name": "r²SCAN+rVV10, with Löwdin's projections of the states", "program": "our DFT code", "known_error": "In our tests on 61 crystals, our DFT code and VASP agreed within 0.05 eV on a centre and 1 point on a share nine times in ten, but another choice of orbitals often changes a share by 10 to 60% of itself, and typically moves a centre by 0.1 eV, or by 0.3 for an early metal's d and 0.7 for a metal's p."}, "notes": ["Our DFT code projects the states on free atoms' orbitals, made orthogonal by Löwdin's method, and our own script averages over energy, so counts and shares are approximate.", "A shell's centre is the mean energy of the middle 80% of its filled states, over all its element's atoms, and its marks are the means around their 10% and 90% points. Its count includes its share of the bonds, so a formally empty shell has one too.", "Energies are from the valence-band top, and states are counted down to −12 eV. A shell may have gaps between its marks, so its centre is a mean and needn't be a level. Weight in a distant band can pull a mark far out, and the centre too.", "The shares of the highest filled and the lowest empty state are means over any states that are degenerate with them. Those within 0.3 eV can differ, since a flatter band nearby can outweigh that state.", "The rest of the states lies in shells that aren't named, such as most elements' outer s, or in no orbital, as between the atoms.", "These states are calculated without spin–orbit coupling, which would split Br 4p."], "caution": "Some of these results are doubtful; see the notes after them.", "structure": {"cell": {"a": 7.275, "b": 9.707, "c": 10.575, "alpha": 88.63, "beta": 74.32, "gamma": 71.86}, "sites": [["C", "2i", 0.1063, 0.2345, 0.4699], ["C", "2i", 0.1067, 0.1752, 0.3533], ["C", "2i", 0.1855, 0.3475, 0.4696], ["C", "2i", 0.2119, 0.1495, 0.1144], ["C", "2i", 0.2204, 0.2338, 0.0044], ["C", "2i", 0.2364, 0.3484, 0.2358], ["C", "2i", 0.2366, 0.0005, 0.0972], ["C", "2i", 0.2349, 0.1735, 0.8824], ["C", "2i", 0.2409, 0.4085, 0.3516], ["C", "2i", 0.2559, 0.029, 0.8678], ["C", "2i", 0.2554, 0.4323, 0.1176], ["C", "2i", 0.2608, 0.9359, 0.973], ["H", "2i", 0.0387, 0.0924, 0.3496], ["H", "2i", 0.0391, 0.193, 0.5605], ["H", "2i", 0.1919, 0.3936, 0.5602], ["H", "2i", 0.2375, 0.4299, 0.9287], ["H", "2i", 0.2412, 0.2404, 0.7989], ["H", "2i", 0.2836, 0.5063, 0.345], ["H", "2i", 0.2821, 0.7261, 0.0273], ["H", "2i", 0.2887, 0.7537, 0.8664], ["H", "2i", 0.3323, 0.6706, 0.5441], ["H", "2i", 0.4755, 0.6523, 0.4052], ["O", "2i", 0.2795, 0.5516, 0.1203], ["O", "2i", 0.3617, 0.7234, 0.4656], ["N", "2i", 0.1888, 0.2219, 0.2356], ["N", "2i", 0.2276, 0.3732, 0.0127], ["N", "2i", 0.3005, 0.7913, 0.9515], ["Br", "2i", 0.2702, 0.5378, 0.7342], ["Br", "2i", 0.2739, 0.8679, 0.23], ["Br", "2i", 0.3098, 0.9458, 0.6961]], "relaxed_in": "r²SCAN+rVV10", "starting_structure": "a measured one from the Crystallography Open Database"}, "values": {"filled_shells": {"C 2p": {"electrons_per_atom": 2.4, "centre_eV": -6.02, "lower_mark_eV": -9.7, "upper_mark_eV": -2.1}, "H 1s": {"electrons_per_atom": 0.5, "centre_eV": -7.17, "lower_mark_eV": -9.8, "upper_mark_eV": -4.8}, "O 2p": {"electrons_per_atom": 4.8, "centre_eV": -4.09, "lower_mark_eV": -7.9, "upper_mark_eV": -1.8}, "N 2p": {"electrons_per_atom": 3.3, "centre_eV": -6.54, "lower_mark_eV": -10.2, "upper_mark_eV": -1.6}, "Br 4p": {"electrons_per_atom": 5.2, "centre_eV": -2.54, "lower_mark_eV": -5.8, "upper_mark_eV": -1.3}}, "shares_within_0.3_eV_of_the_valence_band_top_percent": {"C 2p": 50, "N 2p": 33, "O 2p": 8, "Br 4p": 7, "the rest": 2}, "shares_within_0.3_eV_of_the_conduction_band_bottom_percent": {"C 2p": 70, "N 2p": 22, "O 2p": 3, "Br 4p": 2, "the rest": 3}, "shares_of_the_highest_filled_state_percent": {"C 2p": 51, "N 2p": 34, "O 2p": 7, "Br 4p": 6, "the rest": 2}, "shares_of_the_lowest_empty_state_percent": {"C 2p": 67, "N 2p": 24, "O 2p": 3, "Br 4p": 2, "H 1s": 1, "the rest": 3}}, "ground_state": {"method": "r²SCAN+rVV10", "program": "our DFT code", "energy_above_hull_meV_per_atom": 262, "magnetic_order": "none"}, "notes_on_the_results": {"notes": ["What a shell has below the lowest energy that is counted, as in the 2s bands of N, O and F, is left out, so its count can be short. That limit may run through a band here, so the marks and centres of N 2p may depend on it.", "The remaining notes are on the crystal's structure and ground state.", "Its volume ends 5% smaller than in the measured structure from which it began. The calculation leaves out thermal and zero-point expansion.", "In our tests on crystals of molecules, so narrow a gap in r²SCAN+rVV10 was typically 25 to 40% narrower than HSE06's, which may itself be too narrow."]}, "run_times": {"this_property": ["Our DFT code, r²SCAN+rVV10 single point with density of states (60 atoms, 36 k-points, 324-point k-mesh for the density of states): 4.7 min on 16 vCPUs (AMD EPYC)."]}}